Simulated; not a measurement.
{"formula": "Rb2Li2ZrS4", "space_group": "C2/m", "property": "refractive index and optical absorption", "method": {"name": "r²SCAN by independent particles, moved to HSE06's gap, without excitons, local fields, phonons or spin–orbit coupling", "program": "dft", "known_error": "In our tests on 54 crystals with direct gaps over 1.2 eV, it missed the refractive index measured below the gap by 3% on average, while Abbe numbers were about a quarter too high, and absorption near the edge was often only half the measured."}, "notes": ["The onsets share the error of HSE06's gap. In our tests on 150 semiconductors to which it gave 1 to 4 eV, HSE06 missed the measured gap by 0.3 eV on average, and was up to about 1 eV too narrow in ionic ones.", "The remaining notes are on the crystal's structure and ground state.", "The gap in r²SCAN is typically 20 to 30% too narrow, by our tests."], "values": {"refractive_index_at_long_wavelengths": 2.22, "electronic_permittivity": 4.94, "refractive_index_at_589_nm": 2.41, "refractive_index_at_589_nm_by_polarisation": {"along c": 2.26, "perpendicular to the bc plane": 2.43, "along b": 2.52}, "birefringence_at_long_wavelengths": 0.144, "birefringence_at_589_nm": 0.252, "abbe_number": null, "onset_of_direct_absorption_at_1_per_μm_eV": 2.36, "onset_above_band_gap_eV": 0.09, "onset_of_direct_absorption_at_10_per_μm_eV": 3.48, "direct_absorption_at_589_nm_per_μm": 0, "efficiency_of_an_ideal_solar_cell_0.5_μm_thick_by_direct_absorption_percent": 14.7}, "structure": {"cell": {"a": 14.549, "b": 3.932, "c": 7.628, "beta": 109.23}, "sites": [["Rb", "4i", 0.1378, 0, 0.561], ["Li", "4i", 0.3201, 0, 0.0164], ["Zr", "2a", 0, 0, 0], ["S", "4i", 0.1867, 0, 0.1575], ["S", "4i", 0.4845, 0, 0.2184]], "relaxed_in": "r²SCAN", "starting_structure": "a calculated one from the Alexandria database"}, "ground_state": {"method": "r²SCAN", "program": "dft", "energy_above_hull_meV_per_atom": 6, "magnetic_order": "none"}, "notes_on_the_results": {"notes": ["Every transition is moved up by 0.56 eV, which makes the least direct gap 2.26 eV, as in HSE06. That is also its band gap.", "The transition across r²SCAN's least direct gap, at Γ, is weak: its Kane energy 2|p|²/m is 0.34 eV, as a mean over polarisations. The first transition at that point whose mean Kane energy is 1 eV or more lies 1.11 eV higher.", "Some polarisation reaches 1 per μm at 2.28 eV, and at 3.44 eV all of them do, a spread of 1.16 eV. The first polarisation lies along b and the last perpendicular to the bc plane, 90° apart.", "Up to 9 eV, the mean ε₂, smoothed by 0.1 eV, has peaks of 0.84 at 2.8 eV, 8.1 at 3.8 eV, 6.0 at 6.7 eV and 5.2 at 7.8 eV.", "The mean index rises by 0.2079 from 656 to 486 nm, for an Abbe number of 6.8, which doesn't count, since the crystal absorbs at or near those wavelengths.", "Sunlight (AM1.5G) offers 9.5 mA/cm² above the band gap of 2.26 eV, of which a film 500 nm thick on a mirror, with no reflection at its front, absorbs 8.1. With only the radiative loss of a perfect absorber with that gap, a film's efficiency would be 14.7%."]}, "run_times": {"this_property": ["HSE06 single point with band energies (9 atoms, 60 k-points, bands at 2 k-points): 20 s on 16 vCPUs (Intel Xeon).", "r²SCAN single point with independent-particle optics (9 atoms, 80 k-points, 74 bands, k·p interpolation between the k-points): 61 s on 4 vCPUs (Intel Xeon).", "r²SCAN single point with independent-particle optics (9 atoms, 80 k-points, 1 k-point for the optics, 21 empty bands): 17 s on 4 vCPUs (Intel Xeon).", "Together these used 11 vCPU-minutes."]}}